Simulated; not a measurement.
{"formula": "La3Al2Sn2", "space_group": "Immm", "property": "plasma frequency and Fermi velocity", "method": {"name": "r²SCAN", "program": "The DFT code and BoltzTraP2 26.3.1", "known_error": "In our tests on 28 metals, its plasma frequencies missed the measured ones by 13% in the median and were mostly too high, most of all in the magnets Fe and FeSn, at 1.7 and 2.6 times the measured."}, "notes": ["BoltzTraP2 interpolated the bands from 657 irreducible k-points. The sums over the Fermi surface are at 300 K, without spin–orbit coupling. The plasma frequency is Drude's, unscreened. All electrons are taken to have one mean free path λ, which isn't calculated. Correlations that make electrons heavier are left out.", "These are the figures of the magnetic order that is given, and can change much with that order.", "The remaining notes are on the crystal's structure and ground state.", "r²SCAN can give a metal moments that are too large, or that the real one lacks, and can choose the wrong order."], "structure": {"cell": {"a": 4.418, "b": 4.637, "c": 19.978}, "sites": [["La", "2a", 0, 0, 0], ["La", "4j", 0.5, 0, 0.1863], ["Al", "4i", 0, 0, 0.437], ["Sn", "4j", 0.5, 0, 0.3588]], "relaxed_in": "r²SCAN", "starting_structure": "a calculated one from the Alexandria database"}, "values": {"plasma_frequency_eV": 2.04, "rms_fermi_velocity_1e5_m_per_s": 3.4, "resistivity_times_mean_free_path_1e-16_ohm_m2": 44.4, "lowest_plasma_frequency_eV": 0.78, "highest_plasma_frequency_eV": 3.08, "resistivity_times_mean_free_path_along_best_axis_1e-16_ohm_m2": 21.3, "resistivity_times_mean_free_path_along_worst_axis_1e-16_ohm_m2": 205}, "ground_state": {"method": "r²SCAN", "program": "dft", "energy_above_hull_meV_per_atom": 0, "magnetic_order": "antiferromagnetic"}, "notes_on_the_results": {"notes": ["The plasma frequency is 3.08 eV along a, 1.53 along b and 0.78 along c, with a root mean square of 2.04. On their own k-mesh, these sums have 0.40 states per eV and atom at the Fermi level.", "The resistivity times λ is 21.3 × 10⁻¹⁶ Ω m² along a, 63.3 along b and 205 along c, with a harmonic mean of 44.4."]}, "run_times": {"this_property": ["r²SCAN single point with band energies, 7 runs (14 atoms, 240 k-points, spin-polarised): from 40 s (bands at 45 k-points) to 2.2 min (bands at 657 k-points) on 16 vCPUs (AMD EPYC), summing to 10 min.", "BoltzTraP2, band interpolation and Boltzmann transport, 4 runs (14 atoms, 14 bands): from 3 s (112 irreducible k-points) to 6 s (657 irreducible k-points) on 4 vCPUs (AMD EPYC), summing to 17 s.", "Together these used 2.8 vCPU-hours."]}}